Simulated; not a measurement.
{"formula": "Sr2VWO6", "space_group": "C2/m", "property": "altermagnetism and spin splitting", "method": {"name": "r²SCAN+U (U = 1 eV on V and 3 eV on W)", "program": "dft", "known_error": "Its classing of a given order agreed with a second analysis for all 137 antiferromagnets in our tests, so it is as sure as the calculated order and structure."}, "notes": ["In the calculated order, spins are parallel out to 3.93 Å, and opposed in all of the V–W pairs at 3.99 Å and in none of the V–V pairs at 5.56 Å. The real crystal's pattern can be another.", "The values leave out spin–orbit coupling.", "The remaining notes are on the crystal's structure and ground state.", "The crystal's structure is within 0.1 Å of space group I4/m.", "The gap in r²SCAN+U may be too narrow, but a U on Mo or W can also open a gap in a crystal that is really a metal.", "The magnetic orders were compared without spin–orbit coupling, which is strong on W, and can change which is lowest.", "r²SCAN+U can choose the wrong magnetic order, or give one to a crystal that really has none.", "With a U, an order of the d orbitals can distort a crystal far more than it really does."], "caution": "The crystal's structure or ground state is in some doubt; see the notes after the results.", "structure": {"cell": {"a": 7.858, "b": 7.977, "c": 5.552, "beta": 134.95}, "sites": [["Sr", "4g", 0, 0.2488, 0], ["V", "2c", 0, 0, 0.5], ["W", "2d", 0, 0.5, 0.5], ["O", "4h", 0, 0.2497, 0.5], ["O", "4i", 0.2186, 0, 0.998], ["O", "4i", 0.2885, 0, 0.5591]], "relaxed_in": "r²SCAN+U (U = 1 eV on V and 3 eV on W)", "starting_structure": "a calculated one from the Alexandria database"}, "values": {"is_altermagnet": false, "largest_spin_moment_within_a_sphere_μB": 1.49, "best_other_order_less_best_altermagnet_meV_per_magnetic_atom": -14}, "ground_state": {"method": "r²SCAN+U", "program": "dft", "energy_above_hull_meV_per_atom": 0, "magnetic_order": "antiferromagnetic"}, "notes_on_the_results": {"notes": ["It isn't an altermagnet, since a translation takes one spin's atoms to the other's, which makes the two spins' bands the same at every k-point. Of the orders that were searched, the best altermagnet lies 14 meV per V or W atom higher. That compares the best order of each sort on the structure and k-points of the search's rougher runs, and so leaves out what each gains by relaxing. The two oppose about the same shares of the near pairs of spins, so a list of orders by those shares may show them as one.", "The remaining notes are on the crystal's structure and ground state.", "The crystal's relaxation began in space group P2_1/c with 20 atoms in the primitive cell, and ended within 0.03 Å of the higher symmetry of space group C2/m.", "The lowest calculated mixture of competing phases rests on the fitted energy of W, with which that metal's compounds are usually off by 0.1 eV for each of its atoms, and seldom by over 0.3. Alloys and other metal-rich compounds of W are left out in r²SCAN+U, and one of them might lower the mixture."]}}